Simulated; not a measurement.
{"formula": "K2SmMoO4(PO4)", "space_group": "Ibca", "property": "band gap under pressure", "method": {"name": "r²SCAN, from cells of slightly less and more volume with the shape and atoms relaxed, at 0 K", "program": "our DFT code", "known_error": "In our tests of r²SCAN on nine mostly stiff crystals without moments, the gap's dE/d ln V was on average 1.0 eV from the measured one and its dE/dP 7 meV per GPa, though a soft crystal's error per GPa can be many times that; none of those tests used our PAW files with 4f in the core."}, "notes": ["With 4f held in the core, the band edges are those of the other electrons, and the real crystal may have a 4f level between them.", "The remaining notes are on the crystal's structure and ground state.", "Sm is calculated as trivalent, with its 4f electrons held in the core, so their moment and levels are left out. Its PAW file is pslibrary's, regenerated with an added f projector that was set by agreement with VASP.", "Sm's empty 4f level may really lie below the conduction band, and narrow the gap.", "The gap in r²SCAN is usually too narrow, unless a real 4f level lies inside it."], "caution": "Some of these results are doubtful; see the notes after them.", "structure": {"cell": {"a": 7.016, "b": 12.304, "c": 19.767}, "sites": [["K", "16f", 0.0324, 0.0788, 0.1556], ["Sm", "8d", 0.25, 0.325, 0], ["Mo", "8e", 0, 0.25, 0.3328], ["P", "8d", 0.25, 0.0705, 0], ["O", "16f", 0.0541, 0.1363, 0.7829], ["O", "16f", 0.0796, 0.1494, 0.0091], ["O", "16f", 0.2052, 0.2211, 0.3835], ["O", "16f", 0.2284, 0.0036, 0.5618]], "relaxed_in": "r²SCAN", "starting_structure": "a measured one from the Crystallography Open Database"}, "values": {"gap_slope_with_pressure_meV_per_GPa": 7.2, "gap_slope_with_log_volume_eV": -0.4, "least_direct_gap_slope_with_log_volume_eV": -0.4, "hydrostatic_bulk_modulus_GPa": 55.2}, "ground_state": {"method": "r²SCAN", "program": "our DFT code", "energy_above_hull_meV_per_atom": 0, "band_gap_eV": 4.4, "magnetic_order_without_4f_moments": "none"}, "notes_on_the_results": {"notes": ["With 2% less and more volume (steps of 0.02 in ln V), and the shape and atoms relaxed, the pressure changes by +1.17 and −1.04 GPa, which is a bulk modulus of 55.2 GPa. Each 1% of volume changes a by 0.30%, b by 0.25% and c by 0.46%.", "The r²SCAN gap changes by +7 meV when squeezed and by −9 meV when stretched, so dE/d ln V is −0.40 eV and dE/dP is 7.2 meV per GPa.", "The gap stays direct, so the least direct gap has nearly the same slope.", "A slope of under 1 eV in the volume is within the method's error, so even its sign is unsure."]}, "run_times": {"this_property": ["Our DFT code, r²SCAN relaxation in a fixed cell, 6 runs (52 atoms, 48 k-points): from 34 s (1 step) to 99 s (6 steps) on 16 vCPUs (Intel Xeon), summing to 7.0 min.", "Our DFT code, r²SCAN single point with band energies, 3 runs (52 atoms, 16 k-points, bands at 23 k-points): 24 to 30 s each on 16 vCPUs (Intel Xeon), summing to 79 s.", "Together these used 2.2 vCPU-hours."]}}